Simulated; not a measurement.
{"material": "amorphous Co₄₇B₂₇Fe₁₃Hf₁₃", "nominal_atomic_percent": {"B": 27.0, "Co": 47.0, "Fe": 13.0, "Hf": 13.0}, "how_its_cells_were_made": "The learned potential PET-OMat-S 1.0 cooled 4 melts of about 100 atoms (starting temperature 3600 to 4000 K) at 99 to 110 K/ps, with its pressure corrected to DFT's, to 45% of their starting temperature, and then to 300 K in a few ps. VASP, in r²SCAN at one k-point, with collinear spin from a ferromagnetic start, then relaxed each glass's atoms and volume at 0 K. So fast a quench leaves more disorder than a real glass has, and the composition may really crystallise or unmix.", "cell": "Number 4 of 4. One cell's values scatter about the glass's.", "atoms_in_the_cell": {"B": 27, "Co": 47, "Fe": 13, "Hf": 13}, "structure": {"method": "A learned potential's quench, relaxed in r²SCAN by VASP.", "cubic_cell_side_angstrom": 10.235, "positions_angstrom": {"B": [[5.3, 5.93, 2.46], [4.35, 9.33, 4.44], [7.61, 0.18, 9.14], [3.65, 5.4, 2.76], [4.22, 1.01, 0.39], [4.66, 1.61, 7.22], [5.01, 2.56, 0.87], [0.25, 0.96, 9.45], [8.36, 4.12, 1.46], [4.32, 4.04, 5.42], [6.41, 2.44, 3.83], [6.8, 3.94, 7.47], [2.85, 9.13, 7.82], [7.85, 6.58, 8.65], [9.0, 3.41, 5.51], [2.17, 4.41, 0.63], [0.78, 8.55, 7.26], [9.63, 0.63, 5.98], [2.13, 7.81, 1.24], [4.46, 5.46, 8.35], [9.13, 3.68, 10.18], [2.42, 3.99, 2.36], [7.92, 7.24, 1.37], [7.91, 9.83, 3.76], [1.38, 3.63, 7.86], [9.27, 8.33, 6.82], [8.3, 7.74, 9.98]], "Co": [[6.8, 6.03, 4.24], [0.83, 5.34, 9.46], [2.99, 2.56, 0.89], [1.43, 0.14, 6.61], [6.51, 1.25, 0.21], [1.12, 9.35, 9.1], [5.24, 4.3, 3.72], [7.07, 9.15, 0.49], [9.46, 10.12, 7.84], [9.99, 0.09, 3.67], [0.68, 4.19, 6.03], [0.87, 8.27, 2.92], [2.74, 4.78, 4.36], [4.2, 7.43, 7.94], [8.08, 6.83, 6.55], [4.76, 2.24, 9.09], [4.51, 4.54, 1.11], [4.38, 6.89, 4.02], [6.09, 0.19, 4.71], [6.53, 3.08, 2.01], [6.32, 5.78, 7.74], [4.9, 3.72, 7.32], [7.51, 8.62, 8.21], [4.7, 9.48, 1.1], [8.74, 1.88, 9.28], [9.04, 5.43, 5.03], [9.34, 6.17, 2.56], [3.19, 8.76, 2.89], [6.87, 0.63, 2.43], [1.69, 2.15, 2.95], [8.34, 3.75, 3.48], [3.94, 0.04, 6.27], [1.77, 5.97, 2.06], [7.0, 3.98, 5.57], [5.19, 2.24, 5.35], [3.2, 8.55, 9.87], [3.14, 6.1, 9.87], [7.04, 5.52, 1.88], [3.94, 7.06, 1.59], [0.22, 4.19, 1.44], [4.63, 5.85, 6.05], [0.12, 2.11, 7.33], [0.22, 7.57, 0.67], [8.89, 8.9, 2.15], [9.69, 7.41, 8.57], [1.84, 7.21, 8.36], [0.3, 8.74, 5.28]], "Fe": [[0.49, 4.12, 3.71], [8.13, 1.61, 4.55], [0.77, 2.92, 9.71], [0.33, 6.52, 6.56], [2.07, 0.07, 4.26], [8.66, 7.74, 4.29], [8.1, 9.6, 5.77], [0.91, 6.42, 4.32], [9.29, 9.64, 10.17], [8.78, 5.77, 0.12], [0.2, 2.03, 4.81], [3.07, 3.94, 9.03], [2.6, 5.23, 7.07]], "Hf": [[5.2, 9.84, 8.71], [5.89, 8.13, 6.0], [4.33, 1.26, 2.95], [7.2, 1.63, 7.19], [2.64, 2.42, 5.81], [5.83, 6.94, 10.16], [9.08, 1.81, 1.68], [2.74, 7.88, 5.73], [1.69, 0.12, 1.31], [2.55, 1.21, 8.69], [9.05, 4.45, 7.84], [6.71, 3.89, 9.8], [6.16, 8.32, 2.84]]}}, "density": {"method": "The volume that VASP's r²SCAN gave after the learned potential's quench.", "known_error": "Against 31 measured amorphous metals it was 3% high on average, and its root-mean-square error in a change was 9%.", "g_per_cm3": 9.46}}